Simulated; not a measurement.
{"series": "added X (7.7 per nm², or 3/4 for each (1×1) cell of the unreconstructed face), on bare NbN(100)", "what_changes": "the halogen X", "about": "These values are gathered from the members' own records, and the series may have further members that aren't given here. A pair of members is compared in the methods that have both. The methods disagree on it if two put it in opposite orders, each by more than any stated margin, and it's otherwise too close to tell if one is within that margin. Signs are counted likewise. A percentage is null where the mean size is within the margin. Agreement between methods doesn't show that they're right.", "quantities": [{"quantity": "the mean energy of 1/2 X₂(g) → X(surface), in eV", "methods_and_checks": ["r²SCAN+rVV10, on the lowest structures that a search on learned potentials and DFT's relaxations found. A mean or a change counts from the starting surface. RPBE and rev-vdW-DF2 are single points on the r²SCAN+rVV10 structures and lattice, and of those only rev-vdW-DF2 has dispersion. The cell keeps the untreated lattice, so a modified layer can be strained. Energies have no zero-point, thermal or spin–orbit terms, and none is a barrier. These values haven't been checked against measurements."], "members": [{"member": "F", "note": "The added atoms lie on the surface, and break none of its back bonds. Its own record lists a doubt.", "r²SCAN+rVV10": -4.33, "RPBE": -3.77, "rev-vdW-DF2": -4.07}, {"member": "Cl", "note": "The added atoms lie on the surface, and break none of its back bonds. Its own record lists a doubt.", "r²SCAN+rVV10": -2.44, "RPBE": -1.75, "rev-vdW-DF2": -2.21}, {"member": "Br", "note": "The added atoms lie on the surface, and break none of its back bonds. Its own record lists a doubt.", "r²SCAN+rVV10": -2.06, "RPBE": -1.3, "rev-vdW-DF2": -1.85}, {"member": "I", "note": "The added atoms lie on the surface, and break none of its back bonds. Of the added I, 3 pairs lie only 3.11 to 3.23 Å apart, against 2.67 in I₂(g). That is beyond our limit for a bond, and they may be partly bonded or only crowded. Its own record lists a doubt.", "r²SCAN+rVV10": -1.52, "RPBE": -0.72, "rev-vdW-DF2": -1.38}], "agreement": {"margin": 0.03, "all methods": {"on_each_member's_sign": {"agree": 4, "disagree": 0}, "on_each_pair's_order": {"agree": 6, "disagree": 0}}, "RPBE against r²SCAN+rVV10": {"on_each_member's_sign": {"agree": 4, "disagree": 0}, "on_each_pair's_order": {"agree": 6, "disagree": 0}, "mean_difference": 0.703, "mean_absolute_difference_as_percent_of_the_mean_size": 27.1, "mean_absolute_difference_in_changes_between_members_as_percent_of_their_mean_size": 9.0}, "rev-vdW-DF2 against r²SCAN+rVV10": {"on_each_member's_sign": {"agree": 4, "disagree": 0}, "on_each_pair's_order": {"agree": 6, "disagree": 0}, "mean_difference": 0.21, "mean_absolute_difference_as_percent_of_the_mean_size": 8.1, "mean_absolute_difference_in_changes_between_members_as_percent_of_their_mean_size": 4.3}}}, {"quantity": "the change of the work function, in eV", "methods_and_checks": ["r²SCAN+rVV10, on the lowest structures that a search on learned potentials and DFT's relaxations found. A mean or a change counts from the starting surface. RPBE and rev-vdW-DF2 are single points on the r²SCAN+rVV10 structures and lattice, and of those only rev-vdW-DF2 has dispersion. The cell keeps the untreated lattice, so a modified layer can be strained. Energies have no zero-point, thermal or spin–orbit terms, and none is a barrier. These values haven't been checked against measurements."], "members": [{"member": "F", "note": "Its own record lists a doubt.", "r²SCAN+rVV10": 3.36, "RPBE": 3.27, "rev-vdW-DF2": 3.09}, {"member": "Cl", "note": "Its own record lists a doubt.", "r²SCAN+rVV10": 3.06, "RPBE": 2.98, "rev-vdW-DF2": 2.69}, {"member": "Br", "note": "Its own record lists a doubt.", "r²SCAN+rVV10": 2.7, "RPBE": 2.56, "rev-vdW-DF2": 2.28}, {"member": "I", "note": "Its own record lists a doubt.", "r²SCAN+rVV10": 1.9, "RPBE": 1.79, "rev-vdW-DF2": 1.51}], "agreement": {"margin": 0.03, "all methods": {"on_each_member's_sign": {"agree": 4, "disagree": 0}, "on_each_pair's_order": {"agree": 6, "disagree": 0}}, "RPBE against r²SCAN+rVV10": {"on_each_member's_sign": {"agree": 4, "disagree": 0}, "on_each_pair's_order": {"agree": 6, "disagree": 0}, "mean_difference": -0.105, "mean_absolute_difference_as_percent_of_the_mean_size": 3.8, "mean_absolute_difference_in_changes_between_members_as_percent_of_their_mean_size": 4.2}, "rev-vdW-DF2 against r²SCAN+rVV10": {"on_each_member's_sign": {"agree": 4, "disagree": 0}, "on_each_pair's_order": {"agree": 6, "disagree": 0}, "mean_difference": -0.363, "mean_absolute_difference_as_percent_of_the_mean_size": 13.2, "mean_absolute_difference_in_changes_between_members_as_percent_of_their_mean_size": 9.9}}}, {"quantity": "the energy to take off NbX(g), in eV", "methods_and_checks": ["r²SCAN+rVV10. Each value is one local removal from the lowest structure that a search found, with ligands from within 5 Å. What stays behind was only relaxed, so a value is an upper bound, and can jump by several eV between members with the atom that was within reach and how well its hole heals. All the methods share those structures, so their agreement doesn't make such a jump a trend in etching. None has been checked against a measurement. RPBE and rev-vdW-DF2 are single points on the r²SCAN+rVV10 structures and lattice, and of those only rev-vdW-DF2 has dispersion. The cell keeps the untreated lattice, so a modified layer can be strained. Energies have no zero-point, thermal or spin–orbit terms, and none is a barrier."], "members": [{"member": "F", "note": "Bonds cut: 5 Nb–N. It had 1 of its 1 ligand already. Its own record lists a doubt.", "r²SCAN+rVV10": 7.48, "RPBE": 6.26, "rev-vdW-DF2": 7.96}, {"member": "Cl", "note": "Bonds cut: 5 Nb–N. It had 1 of its 1 ligand already. Its own record lists a doubt.", "r²SCAN+rVV10": 7.39, "RPBE": 5.8, "rev-vdW-DF2": 8.01}, {"member": "Br", "note": "Bonds cut: 5 Nb–N. It had 1 of its 1 ligand already. Its own record lists a doubt.", "r²SCAN+rVV10": 7.27, "RPBE": 5.62, "rev-vdW-DF2": 7.95}, {"member": "I", "note": "Bonds cut: 5 Nb–N. It had 1 of its 1 ligand already. With the rest in its lowest known form it would be 6.98 eV in r²SCAN+rVV10. Its own record lists a doubt.", "r²SCAN+rVV10": 7.24, "RPBE": 5.57, "rev-vdW-DF2": 7.98}], "agreement": {"margin": 0.03, "all methods": {"on_each_member's_sign": {"agree": 4, "disagree": 0}, "on_each_pair's_order": {"agree": 1, "disagree": 1, "too_close_to_tell": 4}}, "RPBE against r²SCAN+rVV10": {"on_each_member's_sign": {"agree": 4, "disagree": 0}, "on_each_pair's_order": {"agree": 5, "disagree": 0, "too_close_to_tell": 1}, "mean_difference": -1.53, "mean_absolute_difference_as_percent_of_the_mean_size": 20.9, "mean_absolute_difference_in_changes_between_members_as_percent_of_their_mean_size": 167.9}, "rev-vdW-DF2 against r²SCAN+rVV10": {"on_each_member's_sign": {"agree": 4, "disagree": 0}, "on_each_pair's_order": {"agree": 1, "disagree": 1, "too_close_to_tell": 4}, "mean_difference": 0.63, "mean_absolute_difference_as_percent_of_the_mean_size": 8.6, "mean_absolute_difference_in_changes_between_members_as_percent_of_their_mean_size": 100.0}}}, {"quantity": "the energy to take off NbX₅(g), in eV", "methods_and_checks": ["r²SCAN+rVV10. Each value is one local removal from the lowest structure that a search found, with ligands from within 5 Å. What stays behind was only relaxed, so a value is an upper bound, and can jump by several eV between members with the atom that was within reach and how well its hole heals. All the methods share those structures, so their agreement doesn't make such a jump a trend in etching. None has been checked against a measurement. RPBE and rev-vdW-DF2 are single points on the r²SCAN+rVV10 structures and lattice, and of those only rev-vdW-DF2 has dispersion. The cell keeps the untreated lattice, so a modified layer can be strained. Energies have no zero-point, thermal or spin–orbit terms, and none is a barrier."], "members": [{"member": "F", "note": "Bonds cut: 5 Nb–N and 4 Nb–F. It had 1 of its 5 ligands, and took 4 from other atoms. Its own record lists a doubt.", "r²SCAN+rVV10": 4.18, "RPBE": 1.95, "rev-vdW-DF2": 3.85}, {"member": "Cl", "note": "Bonds cut: 5 Nb–N and 4 Nb–Cl. It had 1 of its 5 ligands, and took 4 from other atoms. Its own record lists a doubt.", "r²SCAN+rVV10": 5.05, "RPBE": 1.87, "rev-vdW-DF2": 4.85}, {"member": "Br", "note": "Bonds cut: 5 Nb–N and 4 Nb–Br. It had 1 of its 5 ligands, and took 4 from other atoms. Its own record lists a doubt.", "r²SCAN+rVV10": 5.15, "RPBE": 1.6, "rev-vdW-DF2": 5.01}, {"member": "I", "note": "Bonds cut: 5 Nb–N and 6 Nb–I. It had 1 of its 5 ligands, and took 4 from other atoms. Its own record lists a doubt.", "r²SCAN+rVV10": 5.03, "RPBE": 1.07, "rev-vdW-DF2": 5.07}], "agreement": {"margin": 0.03, "all methods": {"on_each_member's_sign": {"agree": 4, "disagree": 0}, "on_each_pair's_order": {"agree": 0, "disagree": 6}}, "RPBE against r²SCAN+rVV10": {"on_each_member's_sign": {"agree": 4, "disagree": 0}, "on_each_pair's_order": {"agree": 1, "disagree": 4, "too_close_to_tell": 1}, "mean_difference": -3.23, "mean_absolute_difference_as_percent_of_the_mean_size": 66.6, "mean_absolute_difference_in_changes_between_members_as_percent_of_their_mean_size": 189.8}, "rev-vdW-DF2 against r²SCAN+rVV10": {"on_each_member's_sign": {"agree": 4, "disagree": 0}, "on_each_pair's_order": {"agree": 4, "disagree": 1, "too_close_to_tell": 1}, "mean_difference": -0.158, "mean_absolute_difference_as_percent_of_the_mean_size": 3.7, "mean_absolute_difference_in_changes_between_members_as_percent_of_their_mean_size": 39.9}}}]}